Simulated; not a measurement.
{"what": "The least recoil energy that knocks Br off a surface, as in sputtering and in the ion step of plasma atomic layer etching", "surface": "bare Si(100), with buckled dimers (p(2×2)), then modified (added Br: 10 in the cell, or 8.5 per nm²)", "kick": "It's given to the Br atom, along the outward normal.", "series": "Other records change the material, its ending, the modifier, its coverage, the kicked atoms or the angle.", "method": "Born–Oppenheimer molecular dynamics in plane-wave PAW DFT, with r²SCAN in VASP, a cutoff of 400 eV and no dipole correction. It has a shifted 2×2 mesh, Gaussian smearing of 0.08 eV, whose free energy it follows, and the PAW files Br, H and Si.", "search": "The kicked atoms are given one common velocity, and the rest start still, at 0 K. Velocity Verlet moves them on VASP's forces, with no thermostat and a time step that keeps each move under about 0.1 Å. As bonds stretch, the electrons are solved again from spin-polarised starts, and a lower state is taken. A trial near the threshold then goes back to about where that state became the lower. The energy that it still gains is added to the outward motion of the kicked atoms and their ligands. A trial ends once the leading atom has turned back, or has come clear, with whatever it carries, by 2.5 Å more than the covalent radii's sum and at least 4 Å, or by 0.8 Å less once it's over the whole slab and pulled by under 0.2 eV/Å. One that does neither in 1.6 ps or 700 steps, or that nears the slab's next image, counts as not leaving. One that is clear counts as leaving if it has energy to spare. That is its kinetic energy along the normal, less the binding that remains and the numerical drift of the total energy, of which a hot molecule, or one with atoms that weren't kicked, is charged only its rise's share. The binding comes from the slab and the fragment calculated apart, each neutral and as it stands. Kicks are tried until one that takes it off and one that doesn't lie within 6%. That assumes that a stronger kick never does less, which can fail where the atom runs into others or can take them with it. Where that seemed likely, a weaker kick was tried too.", "limits": "This is one site and one direction, and counts only the first flight. What leaves is taken to be neutral, and the electrons stay in their lowest state that was found. Their total spin is free to change, which a real flight may be too quick for, and would then cost more. There are no vibrations, which would spread the threshold, and no spin–orbit coupling, which would lower it for a heavy open-shell atom. It isn't the ion energy at which sputtering begins, since an ion passes on only part of its energy, and that has to be turned outwards.", "check_against_measurements": "Three thresholds in r²SCAN were checked against electron-beam damage. A threshold's largest part is the energy to free an atom, which was checked by 24 elements' cohesive energies, without zero-point or spin–orbit terms. In r²SCAN those are a mean of 0.36 eV (6%) off, and the differences between elements 0.51 eV (25%), of which 94% have the right sign. The three thresholds meet the marks that were set beforehand, but those differences miss theirs, of 20%, so a comparison between elemental solids is rough. Its bonds to other elements weren't checked.", "slab": "Br₁₀H₁₆Si₅₆, over 118 Å². The slab was cut from the bulk crystal, with 7 atomic layers and an H-capped back. The lowest 2 layers and their H are held. Of the surface before its modification: The p(2×2) buckling stands in for the real face's closely related c(4×2). The modified layer is the lowest, in r²SCAN+rVV10 in our DFT code, of those that learned potentials proposed after 7,427 trial structures. A plasma leaves a layer that is less ordered, and often thicker. Its lattice is r²SCAN+rVV10's, from our DFT code. Its free atoms were relaxed in r²SCAN in VASP, to a largest force of 0.02 eV/Å.", "threshold_in_r²SCAN": {"eV": 3.58, "between_eV": [3.497, 3.668], "found": "as the middle of those two kicks, to within 2.4%", "the_Br_leaves_just_above_it_as": "Br₃Si"}, "the_kicked_atoms": {"about": "In r²SCAN, before the kick. Bonds are judged by distance, up to 1.25 times the covalent radii's sum, but none is counted between a compound's cations, and only one for an H on a non-metal. Bader's charges scatter by about 0.1 e between like atoms, and divide a bond between the host's own atoms unreliably.", "kicked_mass_Da": 79.9, "depth_of_the_Br_under_the_highest_atom_Å": 0.0, "bonds_to_the_rest_Å": {"Br–Si": [2.21]}, "Bader_charges_e": {"the_kicked_Br": -0.64, "mean_of_the_atoms_that_hold_it": {"Si": 1.78}}, "the_slab's_gap_on_these_k_points_eV": 1.02}, "frozen_removal_energy": {"about": "The energy to take the kicked atoms far away with every atom frozen, theirs and the slab's, as single points on the r²SCAN structure. The slab and the free atoms are each neutral, and each the lowest that a few starting spins led to. The other methods start from r²SCAN's electronic states, and only rVV10 has long-range dispersion. Nothing relaxes, so it's more than a desorption energy.", "eV": {"r²SCAN": 3.56, "r²SCAN+rVV10": 3.69, "PBEsol": 3.78, "RPBE": 3.14, "HSE06": 3.49}, "the_methods": "agree that it costs energy", "spread_eV": 0.64, "spread_%_of_r²SCAN's": 18.0, "moments_in_r²SCAN_μB": {"free Br": 1, "the slab that is left": 1.0}}, "trials_in_r²SCAN": [{"kick_eV": 2.972, "outcome": "the Br turned back", "after_fs": 201, "steps_calculated": 53, "highest_rise_Å": 1.75, "drift_of_the_total_energy_%_of_the_kick": 1.8}, {"kick_eV": 3.334, "outcome": "the Br turned back", "after_fs": 219, "steps_calculated": 58, "highest_rise_Å": 1.89, "drift_of_the_total_energy_%_of_the_kick": 1.5}, {"kick_eV": 3.497, "outcome": "the Br turned back", "after_fs": 250, "steps_calculated": 66, "highest_rise_Å": 1.95, "gained_by_changes_of_spin_state_eV": 0.01, "drift_of_the_total_energy_%_of_the_kick": 1.4}, {"kick_eV": 3.668, "outcome": "Br₃Si leaves", "after_fs": 559, "steps_calculated": 156, "highest_rise_Å": 4.19, "kinetic_energy_along_the_normal_eV": 0.38, "binding_that_remains_eV": 0.05, "spare_eV": 0.34, "gained_by_changes_of_spin_state_eV": 0.03, "drift_of_the_total_energy_%_of_the_kick": -0.5}, {"kick_eV": 4.035, "outcome": "Br₃Si leaves", "after_fs": 498, "steps_calculated": 135, "highest_rise_Å": 4.23, "kinetic_energy_along_the_normal_eV": 0.62, "binding_that_remains_eV": 0.05, "spare_eV": 0.54, "gained_by_changes_of_spin_state_eV": 0.04, "drift_of_the_total_energy_%_of_the_kick": 2.1}, {"kick_eV": 4.884, "outcome": "Br₃Si leaves", "after_fs": 460, "steps_calculated": 127, "highest_rise_Å": 3.95, "kinetic_energy_along_the_normal_eV": 0.82, "binding_that_remains_eV": 0.1, "spare_eV": 0.67, "gained_by_changes_of_spin_state_eV": 0.01, "drift_of_the_total_energy_%_of_the_kick": 3.2}, {"kick_eV": 5.283, "outcome": "Br₃Si leaves", "after_fs": 424, "steps_calculated": 119, "highest_rise_Å": 3.86, "kinetic_energy_along_the_normal_eV": 0.89, "binding_that_remains_eV": 0.07, "spare_eV": 0.78, "drift_of_the_total_energy_%_of_the_kick": 2.2}], "the_slowest_flight_that_left": {"about": "In r²SCAN, after the kick of 3.668 eV. The rise, the kinetic energy and the pull are along the normal, for the centre of mass of the kicked atoms with any ligands that hung on them, less any that have broken away. Their moment is that within the PAW spheres, which hold only part of it.", "columns": ["fs", "rise_Å", "kinetic_energy_eV", "the_cell's_potential_energy_eV", "pull_back_eV_per_Å", "moment_μB"], "rows": [[17.47, 0.51, 3.11, 0.48, 1.8, 0.0], [38.66, 1.03, 2.04, 1.18, 2.19, 0.0], [66.48, 1.54, 0.89, 1.97, 2.25, 0.0], [126.1, 2.0, 0.03, 2.42, 0.62, 0.08], [233.42, 2.54, 0.45, 2.51, -1.06, 0.06], [281.12, 3.02, 0.27, 2.4, 0.71, 0.08], [356.63, 3.51, 0.1, 2.43, -0.27, 0.1], [436.13, 4.0, 0.09, 2.15, -0.01, 0.1]], "hardest_pull_eV_per_Å": 2.27, "at_a_rise_of_Å": 1.42, "as_Br₃Si_comes_clear": {"angle_from_the_normal_deg": 16, "kinetic_energy_of_its_sideways_motion_eV": 0.03, "kinetic_energy_of_its_rotation_and_vibration_eV": 0.4, "kinetic_energy_of_the_slab_eV": 0.32, "largest_move_of_an_atom_of_the_slab_Å": 1.45}}, "least_energy_of_a_particle_that_could_give_the_kick": {"about": "By the kinematics of one elastic head-on collision, from the r²SCAN threshold. They hold only for one direct hit from behind the atom, as by an electron that has crossed a thin foil, and aren't thresholds for a plasma's ions.", "an_ion_eV": {"He": 19.7, "Ne": 5.56, "Ar": 4.03, "Kr": 3.58, "Xe": 3.81}, "an_electron_keV": 117.0}, "tests_of_the_method": {"The frozen removal energy in r²SCAN on a Γ-centred 3×3 mesh": {"eV": 3.56, "difference_eV": 0.0, "difference_%": 0.0}, "The frozen removal energy in r²SCAN with harder or semicore PAW files at 600 eV": {"eV": 3.56, "difference_eV": 0.01, "difference_%": 0.2}}, "structure": {"about": "In Å, with atoms counted from 0.", "cell": [[10.872, 0.0, 0.0], [0.0, 10.872, 0.0], [0.0, 0.0, 26.8]], "symbols": ["Si", "Si", "Si", "Si", "Si", "Si", "Si", "Si", "Si", "Si", "Si", "Si", "Si", "Si", "Si", "Si", "H", "H", "H", "H", "H", "H", "H", "H", "H", "H", "H", "H", "H", "H", "H", "H", "Si", "Si", "Si", "Si", "Si", "Si", "Si", "Si", "Si", "Si", "Si", "Si", "Si", "Si", "Si", "Si", "Si", "Si", "Si", "Si", "Si", "Si", "Si", "Si", "Si", "Si", "Si", "Si", "Si", "Si", "Si", "Si", "Si", "Si", "Si", "Si", "Si", "Si", "Si", "Si", "Br", "Br", "Br", "Br", "Br", "Br", "Br", "Br", "Br", "Br"], "positions": [[5.436, 5.436, 2.928], [8.154, 8.154, 2.928], [5.436, 0.0, 2.928], [8.154, 2.718, 2.928], [0.0, 5.436, 2.928], [2.718, 8.154, 2.928], [0.0, 0.0, 2.928], [2.718, 2.718, 2.928], [9.513, 6.795, 4.287], [1.359, 9.513, 4.287], [9.513, 1.359, 4.287], [1.359, 4.077, 4.287], [4.077, 6.795, 4.287], [6.795, 9.513, 4.287], [4.077, 1.359, 4.287], [6.795, 4.077, 4.287], [4.622, 4.638, 2.007], [6.25, 6.233, 2.007], [7.356, 7.339, 2.007], [8.951, 8.968, 2.007], [4.644, 10.056, 2.0], [6.227, 0.815, 2.0], [7.338, 1.927, 2.0], [8.969, 3.509, 2.0], [0.791, 6.251, 2.0], [10.08, 4.62, 2.0], [3.533, 8.945, 2.0], [1.903, 7.362, 2.0], [0.814, 0.798, 2.007], [10.057, 10.074, 2.007], [1.92, 1.904, 2.007], [3.515, 3.532, 2.007], [8.168, 5.41, 5.67], [-0.012, 8.161, 5.646], [8.141, 0.012, 5.643], [10.855, 2.743, 5.638], [2.685, 5.468, 5.624], [5.425, 8.163, 5.639], [2.728, 10.865, 5.668], [5.497, 2.663, 5.629], [1.319, 6.81, 7.037], [4.092, 9.492, 7.058], [1.349, 1.401, 6.963], [4.1, 4.064, 6.824], [6.771, 6.784, 6.963], [9.488, 9.532, 6.98], [6.843, 1.339, 7.098], [9.537, 4.058, 7.091], [0.021, 5.436, 8.478], [2.708, 8.124, 8.417], [-0.032, 0.065, 8.295], [2.762, 2.811, 8.217], [5.354, 5.393, 8.232], [8.128, 8.137, 8.301], [5.471, 10.825, 8.455], [8.227, 2.683, 8.522], [3.809, 6.44, 9.667], [6.773, 9.351, 9.806], [4.039, 1.429, 9.597], [6.749, 4.136, 9.644], [9.441, 6.821, 9.762], [1.318, 9.596, 9.637], [9.667, 1.339, 9.933], [1.704, 4.287, 9.705], [0.565, 2.935, 13.361], [5.678, 7.445, 10.917], [2.311, 0.497, 10.843], [5.315, 2.85, 10.944], [7.566, 5.921, 10.915], [10.462, 8.63, 10.872], [8.678, 10.221, 11.024], [0.774, 2.367, 11.043], [-1.363, 2.299, 14.217], [4.101, 14.99, 12.324], [6.538, 1.636, 12.319], [2.058, 2.242, 14.839], [0.708, 5.137, 13.38], [3.26, -0.235, 12.712], [0.434, -2.538, 12.916], [7.965, 5.368, 13.026], [5.193, 7.752, 13.071], [8.256, 9.955, 13.217]], "held_atoms": [0, 1, 2, 3, 4, 5, 6, 7, 8, 9, 10, 11, 12, 13, 14, 15, 16, 17, 18, 19, 20, 21, 22, 23, 24, 25, 26, 27, 28, 29, 30, 31], "kicked_atoms": [75], "direction_of_the_kick": [0, 0, 1], "moves_of_over_0.2_Å_by_the_end_of_the_trial_at_3.668_eV": {"Si 64": [0.04, 0.19, 3.98], "Si 65": [0.12, 0.15, -0.05], "Si 66": [-0.2, 0.13, 0.04], "Si 71": [-0.15, 0.08, -0.51], "Br 72": [0.47, 0.01, 1.81], "Br 75": [-2.87, 1.65, 4.09], "Br 76": [1.0, -0.13, 3.65], "Br 77": [-1.32, 0.47, 0.38], "Br 78": [0.22, -0.72, -0.32], "Br 79": [0.19, -0.13, -0.1], "Br 80": [0.07, 0.51, -0.13], "Br 81": [0.56, 0.47, 0.0]}}, "run_times": ["r²SCAN relaxation in VASP (82 atoms): 765 s on 32 vCPUs (AMD EPYC).", "single point in VASP (r²SCAN), 10 runs (78 to 82 atoms): 69 to 440 s each on 32 vCPUs (AMD EPYC, Intel Xeon).", "single points of a free atom or molecule in VASP, in several spin states (r²SCAN), 6 runs (1 to 4 atoms): 52 to 88 s each on 16 vCPUs (AMD EPYC).", "a leg of a r²SCAN trajectory in VASP, 16 runs (82 atoms): 1,181 to 4,778 s each on 32 vCPUs (AMD EPYC, Intel Xeon).", "single points in VASP (r²SCAN, r²SCAN+rVV10, PBEsol, RPBE), 2 runs (81 to 82 atoms): 193 to 287 s each on 32 vCPUs (AMD EPYC).", "single points of a free atom or molecule in VASP, in several spin states (r²SCAN, r²SCAN+rVV10, PBEsol, RPBE) (1 atoms): 83 s on 16 vCPUs (AMD EPYC).", "r²SCAN single point in VASP, with Bader's charges by critic2 (82 atoms): 114 s on 32 vCPUs (Intel Xeon).", "single points in VASP (r²SCAN, HSE06), 2 runs (81 to 82 atoms): 814 to 1,075 s each on 32 vCPUs (AMD EPYC).", "single points of a free atom or molecule in VASP, in several spin states (r²SCAN, HSE06) (1 atoms): 62 s on 16 vCPUs (Intel Xeon)."]}